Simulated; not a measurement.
{"material": "amorphous SiO₂/largely crystalline HfO₂ with an oxide layer of 75% Lu and 25% Be", "family": "dipole layers between amorphous silica and largely crystalline hafnia", "design": {"dopant": "Lu", "codopant": "Be", "share": 25}, "added_cations_1e14_per_cm2": {"Be": 1.81, "Lu": 5.44}, "method": "Learned potentials made this structure. NEP89 quenched the two films, and PET-MAD relaxed them, and then, with every mass set to 25 u, melted the middle of the stack at 5000 K, held it at 3200 K for 4.5 ps, cooled it to 1400 K in 9 ps and then to 100 K, and relaxed it. r²SCAN at 500 eV (PAW, Γ point, dipole correction) then relaxed it for up to 12 steps, towards 0.12 eV/Å. Atoms tagged 0 stayed where the potentials put them, and those tagged 2 moved as one body. The undoped stacks' and crystalline oxides' values were calculated beforehand in the DFT code, with the same PAW files. A threshold shift is the vacuum step of a blank, which is the same stack with a layer of HfO₂, less this stack's.", "check_against_measurements": "This method missed its check: for six elements, differences between mean shifts were 0.32 V off, where 0.25 was allowed and predicting no change gives 0.44. That supports a large change's direction, and not its size. The other quantities are unchecked. No measured shift was compared for Be. No measured shift was compared for Lu.", "limits": "There is no silicon channel, gate metal or fixed charge, and the layer was put at the interface by hand. The potentials have no explicit long-range electrostatics. PET-MAD's energies favour large dipoles more than r²SCAN's do, so it probably exaggerates differences between layers. The slab's free faces can set its gap. The melt's height is fixed by an assumed volume for each oxide, which the added thickness mostly repeats.", "note": "This is one small glass. Its step scatters from glass to glass by 0.6 to 1.2 V, depending on the layer, so only the mean of many is a prediction. A state's shares are as the DFT code divides it among the atoms, and another division would give other shares.", "zero_of_the_shifts": "The blank only adds HfO₂ to HfO₂, which should shift nothing, yet its vacuum step lies 0.26 ± 0.05 V from that of the stack with no layer, for an unknown cause. So the zero of these shifts is unsure by about that much, and those from the blank were mostly more negative than the measured ones. This layer's mean shift is negative from the blank and positive from the stack with no layer, so the calculation doesn't show which way it moves a threshold.", "threshold_shift_of_all_cells_V": {"mean": -0.246, "standard_error": 0.077, "cells": 128, "mean_from_the_stack_with_no_layer": 0.019}, "r2SCAN": {"vacuum_step_hafnia_less_silica_eV": -1.612, "slab_gap_eV": 3.704, "highest_filled_state_shares": {"O": 0.9, "Si": 0.0, "Hf": 0.01, "Be": 0.01, "Lu": 0.07}, "lowest_empty_state_shares": {"O": 0.41, "Si": 0.0, "Hf": 0.59, "Be": 0.0, "Lu": 0.0}, "threshold_shift_V": 0.247, "largest_force_left_eV_per_angstrom": 0.071, "dopants": {"Be": {"effective_coordination_number": 2.91, "oxygen_bond_angstrom": 1.558, "share_of_its_oxygens_on_Si": 0.67, "share_of_its_oxygens_on_Hf": 0.5}, "Lu": {"effective_coordination_number": 4.83, "oxygen_bond_angstrom": 2.192, "share_of_its_oxygens_on_Si": 0.64, "share_of_its_oxygens_on_Hf": 0.52}}, "Si_O_Si_bridges": 38, "oxygens_on_one_Si": 20, "O_O_bonds": 0}, "structure_from_the_learned_potentials": {"cell_angstrom": [10.5, 10.5, 29.0], "elements": "O O O O O Si Si O Si Si Si Si O O O O O O Si O O O Si O Si Si O Si Si O O O O O O Si O O O O Si O O O O Si Si Si O O O Si Si Si O O O O O O O Si O O O Si O O Si Si O O Hf O O O Hf Hf O O O O Hf O O Hf O O Hf O Hf O O O Hf O O O O O Hf Hf O O O O O O O Hf O O O O O O O Hf Hf Hf Hf O O O O O Hf O O Hf Hf O O Hf Hf O O Hf Hf O Hf Hf O O O Be Lu O O O O Lu O Lu Be O Lu Lu O O O O Lu", "tags": "0001110111010010110000111011001110100011000101001010110000100111100011111221121121211121112222111222211222222112111211222111222222121121121112211111111111111111111", "positions_angstrom": [[0.65, 7.372, 8.802], [7.923, 1.244, 9.031], [8.606, 9.774, 6.018], [2.999, 3.638, 14.377], [2.974, 9.346, 10.28], [7.452, 7.135, 10.15], [7.054, 9.508, 6.46], [7.142, 5.928, 11.181], [8.142, 2.823, 9.403], [6.222, 4.549, 11.224], [3.577, 5.791, 7.393], [3.408, 8.525, 11.611], [9.646, 9.429, 8.326], [1.666, 3.479, 5.466], [8.969, 7.68, 10.35], [0.365, 2.667, 7.564], [9.608, 4.596, 12.402], [4.75, 4.797, 10.616], [6.63, 6.561, 7.196], [2.725, 1.775, 7.087], [2.504, 6.864, 6.794], [7.392, 6.573, 8.64], [0.987, 0.92, 12.932], [1.832, 0.796, 11.571], [8.673, 1.045, 16.564], [6.426, 0.661, 8.768], [5.749, 0.342, 10.206], [9.397, 3.041, 12.045], [10.016, 9.482, 6.757], [9.395, 3.806, 5.693], [9.418, 2.852, 10.421], [8.26, 2.183, 12.793], [4.74, 9.344, 12.156], [0.58, 0.2, 6.574], [7.265, 9.979, 12.334], [1.262, 1.297, 7.577], [8.175, 3.65, 8.006], [7.003, 2.709, 5.767], [6.901, 3.435, 10.251], [2.166, 4.921, 11.41], [0.353, 3.848, 6.417], [1.536, 0.612, 9.006], [5.041, 6.431, 7.484], [5.014, 1.72, 14.052], [3.737, 4.37, 6.647], [4.96, 7.535, 15.865], [5.783, 1.675, 6.076], [3.136, 2.977, 6.082], [8.166, 4.112, 15.04], [4.432, 2.27, 5.349], [2.463, 8.797, 12.916], [7.929, 3.869, 6.42], [3.29, 5.525, 10.464], [1.68, 10.284, 10.335], [6.676, 9.743, 8.033], [6.801, 7.912, 6.291], [5.627, 1.62, 7.71], [6.175, 0.134, 5.634], [6.282, 4.105, 12.764], [0.434, 5.36, 7.034], [0.163, 8.031, 6.341], [10.127, 8.418, 9.502], [0.404, 9.319, 10.587], [10.109, 0.706, 15.876], [3.611, 7.035, 11.084], [0.928, 6.899, 7.247], [2.892, 5.455, 8.824], [7.207, 5.324, 6.309], [6.12, 9.666, 11.292], [4.133, 2.741, 15.049], [0.66, 7.892, 14.7], [6.408, 8.319, 10.433], [6.918, 2.841, 14.19], [1.548, 0.168, 21.638], [10.292, 8.274, 23.648], [6.614, 6.728, 20.037], [1.539, 2.538, 19.176], [3.295, 1.585, 22.122], [7.157, 4.236, 19.565], [10.271, 1.849, 20.012], [6.797, 0.215, 23.593], [0.183, 5.146, 14.808], [10.293, 6.834, 22.125], [7.652, 1.031, 15.278], [1.126, 2.818, 17.24], [8.509, 5.984, 19.339], [5.044, 7.948, 21.834], [3.437, 6.772, 19.985], [1.692, 9.658, 19.628], [3.816, 9.516, 19.374], [5.045, 9.421, 23.223], [8.556, 5.42, 21.639], [3.294, 0.216, 23.594], [8.541, 7.946, 21.837], [1.619, 0.974, 16.298], [8.497, 5.821, 17.308], [5.229, 8.822, 14.961], [6.791, 8.274, 23.651], [5.044, 2.7, 21.831], [6.796, 5.464, 23.594], [5.045, 4.171, 23.222], [1.591, 6.045, 19.258], [8.27, 10.379, 17.622], [10.297, 5.465, 23.598], [3.295, 5.466, 23.596], [3.295, 8.276, 23.649], [8.556, 0.168, 21.639], [1.547, 5.418, 21.639], [10.297, 0.214, 23.596], [8.386, 9.74, 19.541], [8.664, 2.453, 17.399], [8.545, 2.697, 21.836], [2.402, 9.598, 16.02], [8.396, 7.954, 18.684], [1.087, 5.872, 17.341], [1.544, 7.946, 21.838], [2.699, 4.214, 19.375], [1.709, 7.642, 16.331], [3.293, 6.836, 22.124], [6.792, 6.835, 22.125], [1.545, 9.421, 23.224], [5.074, 2.486, 18.739], [5.095, 5.283, 17.839], [10.282, 9.501, 19.93], [5.049, 0.172, 21.638], [10.296, 3.024, 23.646], [8.545, 9.42, 23.224], [6.793, 3.025, 23.647], [1.547, 2.697, 21.834], [1.547, 4.17, 23.223], [8.509, 2.795, 19.392], [3.297, 3.024, 23.648], [6.315, 9.464, 19.631], [5.085, 7.877, 19.31], [6.794, 1.587, 22.123], [10.335, 6.646, 20.054], [0.056, 10.096, 13.19], [8.548, 4.17, 23.223], [5.05, 0.66, 19.574], [7.081, 1.362, 19.998], [4.983, 4.284, 19.438], [10.296, 1.584, 22.122], [5.046, 5.421, 21.637], [8.376, 7.955, 14.716], [3.559, 1.625, 16.103], [1.044, 8.82, 13.596], [10.046, 4.356, 16.709], [3.142, 1.464, 20.075], [5.393, 3.658, 15.611], [0.297, 2.405, 12.756], [9.902, 4.284, 19.057], [8.875, 5.795, 14.015], [3.469, 6.944, 15.85], [3.906, 10.282, 14.332], [5.54, 5.021, 16.377], [5.505, 8.035, 17.37], [8.511, 9.927, 13.938], [7.664, 7.656, 16.685], [1.975, 1.002, 14.177], [1.552, 0.578, 18.294], [1.697, 8.042, 18.424], [6.052, 6.33, 15.63], [1.411, 4.348, 13.261]]}, "structure_after_r2SCAN": {"cell_angstrom": [10.5, 10.5, 29.0], "elements": "O O O O O Si Si O Si Si Si Si O O O O O O Si O O O Si O Si Si O Si Si O O O O O O Si O O O O Si O O O O Si Si Si O O O Si Si Si O O O O O O O Si O O O Si O O Si Si O O Hf O O O Hf Hf O O O O Hf O O Hf O O Hf O Hf O O O Hf O O O O O Hf Hf O O O O O O O Hf O O O O O O O Hf Hf Hf Hf O O O O O Hf O O Hf Hf O O Hf Hf O O Hf Hf O Hf Hf O O O Be Lu O O O O Lu O Lu Be O Lu Lu O O O O Lu", "tags": "0001110111010010110000111011001110100011000101001010110000100111100011111221121121211121112222111222211222222112111211222111222222121121121112211111111111111111111", "positions_angstrom": [[0.65, 7.372, 8.802], [7.923, 1.244, 9.031], [8.606, 9.774, 6.018], [3.04, 3.575, 14.354], [3.004, 9.274, 10.187], [7.458, 7.137, 10.144], [7.054, 9.508, 6.46], [7.167, 5.931, 11.183], [8.168, 2.815, 9.388], [6.252, 4.549, 11.202], [3.577, 5.791, 7.393], [3.441, 8.491, 11.544], [9.646, 9.429, 8.326], [1.666, 3.479, 5.466], [8.968, 7.698, 10.352], [0.365, 2.667, 7.564], [9.658, 4.57, 12.313], [4.8, 4.785, 10.546], [6.63, 6.561, 7.196], [2.725, 1.775, 7.087], [2.504, 6.864, 6.794], [7.392, 6.573, 8.64], [1.039, 0.893, 12.845], [1.94, 0.746, 11.526], [8.697, 0.996, 16.433], [6.426, 0.661, 8.768], [5.738, 0.352, 10.196], [9.448, 3.019, 11.959], [10.016, 9.482, 6.757], [9.395, 3.806, 5.693], [9.487, 2.831, 10.34], [8.3, 2.174, 12.696], [4.747, 9.34, 12.101], [0.58, 0.2, 6.574], [7.29, 9.977, 12.269], [1.262, 1.297, 7.577], [8.175, 3.65, 8.006], [7.003, 2.709, 5.767], [6.957, 3.431, 10.262], [2.218, 4.851, 11.368], [0.353, 3.848, 6.417], [1.536, 0.612, 9.006], [5.041, 6.431, 7.484], [5.047, 1.674, 13.966], [3.737, 4.37, 6.647], [4.968, 7.457, 15.705], [5.783, 1.675, 6.076], [3.136, 2.977, 6.082], [8.219, 4.058, 14.938], [4.432, 2.27, 5.349], [2.484, 8.777, 12.831], [7.929, 3.869, 6.42], [3.332, 5.491, 10.439], [1.732, 10.241, 10.293], [6.676, 9.743, 8.033], [6.801, 7.912, 6.291], [5.627, 1.62, 7.71], [6.175, 0.134, 5.634], [6.278, 4.101, 12.736], [0.434, 5.36, 7.034], [0.163, 8.031, 6.341], [10.133, 8.421, 9.5], [0.441, 9.304, 10.573], [10.123, 0.66, 15.725], [3.644, 6.986, 11.078], [0.928, 6.899, 7.247], [2.892, 5.455, 8.824], [7.207, 5.324, 6.309], [6.129, 9.662, 11.252], [4.181, 2.664, 14.997], [0.655, 7.818, 14.531], [6.398, 8.31, 10.4], [6.954, 2.796, 14.1], [1.573, 0.114, 21.47], [10.318, 8.219, 23.48], [6.641, 6.678, 19.882], [1.569, 2.458, 19.033], [3.321, 1.531, 21.954], [7.173, 4.181, 19.429], [10.289, 1.786, 19.856], [6.822, 0.161, 23.425], [0.21, 5.127, 14.717], [10.319, 6.779, 21.957], [7.658, 0.994, 15.169], [1.135, 2.733, 17.105], [8.531, 5.937, 19.184], [5.069, 7.894, 21.667], [3.44, 6.729, 19.831], [1.696, 9.546, 19.474], [3.83, 9.448, 19.234], [5.07, 9.367, 23.055], [8.581, 5.366, 21.471], [3.32, 0.162, 23.427], [8.567, 7.892, 21.669], [1.644, 0.895, 16.179], [8.518, 5.776, 17.162], [5.251, 8.748, 14.817], [6.816, 8.22, 23.483], [5.07, 2.645, 21.663], [6.821, 5.41, 23.426], [5.07, 4.117, 23.054], [1.615, 5.971, 19.098], [8.31, 10.315, 17.473], [10.323, 5.41, 23.43], [3.32, 5.412, 23.428], [3.321, 8.222, 23.481], [8.581, 0.114, 21.471], [1.572, 5.364, 21.471], [10.322, 0.16, 23.428], [8.412, 9.695, 19.392], [8.694, 2.396, 17.267], [8.57, 2.643, 21.668], [2.394, 9.507, 15.873], [8.415, 7.907, 18.55], [1.121, 5.776, 17.194], [1.569, 7.892, 21.67], [2.722, 4.144, 19.219], [1.711, 7.539, 16.153], [3.318, 6.782, 21.956], [6.818, 6.781, 21.957], [1.57, 9.367, 23.056], [5.118, 2.426, 18.566], [5.113, 5.244, 17.715], [10.297, 9.402, 19.819], [5.075, 0.118, 21.47], [10.322, 2.97, 23.478], [8.57, 9.366, 23.056], [6.818, 2.971, 23.48], [1.573, 2.642, 21.667], [1.572, 4.116, 23.056], [8.53, 2.753, 19.258], [3.322, 2.97, 23.48], [6.337, 9.398, 19.473], [5.099, 7.812, 19.159], [6.819, 1.533, 21.955], [10.363, 6.583, 19.892], [0.103, 10.08, 13.097], [8.573, 4.116, 23.055], [5.074, 0.59, 19.392], [7.113, 1.299, 19.833], [5.008, 4.204, 19.288], [10.321, 1.529, 21.954], [5.071, 5.367, 21.469], [8.393, 7.934, 14.62], [3.602, 1.525, 16.029], [1.06, 8.797, 13.482], [10.048, 4.281, 16.574], [3.192, 1.429, 19.915], [5.443, 3.577, 15.554], [0.346, 2.369, 12.655], [9.913, 4.23, 18.912], [8.893, 5.769, 13.907], [3.477, 6.867, 15.661], [3.933, 10.229, 14.222], [5.574, 4.962, 16.264], [5.482, 7.968, 17.217], [8.564, 9.898, 13.856], [7.655, 7.612, 16.561], [2.013, 0.989, 14.094], [1.571, 0.491, 18.175], [1.707, 7.965, 18.239], [6.069, 6.258, 15.489], [1.469, 4.301, 13.222]]}, "run_times": ["melt and quench of 2 cells with the learned potential PET-MAD, 64 runs (163 atoms): 2,660 to 5,688 s each on 4 vCPUs (AMD EPYC, Intel Xeon).", "r²SCAN relaxation, 128 runs (163 atoms): 134 to 571 s each on 16 vCPUs (AMD EPYC, Intel Xeon).", "HSE06 single point, 4 runs (163 atoms): 427 to 854 s each on 16 vCPUs (AMD EPYC, Intel Xeon)."]}